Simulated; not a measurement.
{"fragment": "CH3CH2I", "formula": "C2H5I", "covered_by": "(Cp)*, 3 in the cell, or 1.9 a nm²", "abbreviations": {"Cp": "cyclopentadienyl, C5H5"}, "face": "Ru(0001)", "about": "Part of a network of reactions for the thermal atomic layer deposition of Ru on itself. The slab was cut from the crystal at rev-vdW-DF2's lattice (a = 2.711, c = 4.276 Å), and is 6.4 Å thick, with its lowest 50% of atoms held. In rev-vdW-DF2's tests of this slab with Cl, CO and an adatom, a finer k-mesh than the energies' moved an energy of adsorption by up to 0.01 eV (0.5%), a wider cell (where the site was the same) by 0.01 eV (0.6%), and more held layers by 0.07 eV (3.3%), where the percentages are of those energies' mean size.", "method": "Plane-wave PAW DFT in our DFT code. rev-vdW-DF2 made the structures and vibrations, from starts that learned potentials proposed, and r²SCAN+rVV10, optB88-vdW and RPBE are single points on those structures. optB88-vdW is close kin to rev-vdW-DF2, so their agreement shows little. RPBE has no dispersion, so it binds large fragments too weakly, to the slab and to each other. A star marks what is adsorbed. Energies are electronic, with no zero-point energy unless they say so. PET-MAD ran with D3 dispersion. The slab is Ru100, with its lowest 50 atoms held, in a cell of 1.59 nm² by 25 Å, with a dipole correction. Its k-mesh is 2×2 shifted for structures and 3×3 shifted for energies, which are extrapolated from a Gaussian smearing of 0.2 eV. Each energy had a search for lower electronic states. rev-vdW-DF2's also tested for a magnet, and the other methods have spin only where it found one. In a bond or a structure the slab's atoms are marked (s) and the layer's (l), and z is from the slab's highest atom under the layer alone. Atoms count as bonded within 1.22 times the sum of their covalent radii plus 0.1 Å, and hollows of different stacking aren't told apart. Wavenumbers are with the slab held still, so by the reduced mass the stretch of a bond to one of its atoms is too low, by up to about half where that atom is much the lighter. The layer is held still too, so the stretch of a heavy atom's bond to one of its light atoms can be several times too low. The layer's copies are spectators, and whatever the equation names is added to them. Every structure has that same count, which stay whole on the slab but are arranged anew, and its energy is taken against the layer alone, as its own search arranged it, which needn't be the lowest way. What is added can squeeze the spectators into the rest of a small cell, which can cost more than on a wide face at this coverage. Only a metal atom that is added, bare or in a complex, may bond to spectators, and not if one of its ligands is their like. Any other bond to one counts as another species, and so as another step. Whether such a layer would form, or last at a process's temperature, isn't tested here.", "the_layer_alone_in_rev-vdW-DF2": {"copies_by_their_bonds": {"C to 1 Ru (×5)": 3}}, "known_errors": ["Against 9 binding energies of H, O and small molecules on Ru, Rh and Ir, derived from measurements, the mean absolute error was 0.33 eV (29% of the mean size) in rev-vdW-DF2, 0.49 (43%) in r²SCAN+rVV10, 0.33 (29%) in optB88-vdW and 0.29 (25%) in RPBE. In rev-vdW-DF2, all of them were too strong. RPBE's error is mostly that of NH₃ and two alkanes, which it binds too weakly or not at all. In rev-vdW-DF2, 7 differences between them of over 0.2 eV (0.61 on average) were 25% off, and 100% had the right sign. So rev-vdW-DF2 missed our pass mark (0.2 eV and 25%, with differences under 50% off and 85% right in sign). Trends between faces are barely tested. No measured case had a halogen, a precursor or a large ligand, or was on Mo or a compound.", "That check is of clean faces. Among spectators only two values were checked, water's binding among O on Ru and CO's barrier to burning among O on Rh (with 0.44 of a layer, against the measured 0.5), and the mean absolute error was 0.18 eV (20% of the mean size) in rev-vdW-DF2, 0.33 (37%) in r²SCAN+rVV10, 0.18 (21%) in optB88-vdW and 0.27 (30%) in RPBE. These are too few for a pass.", "A lower arrangement may exist. A fragment that is no step's reactant has seldom had such a start.", "Of 161 random states and tops on covered faces, a search twice as long from another seed found one lower by over 0.1 eV for 29 (18%), by 1.12 eV at most, and only a higher one for 25. It found one for 1 of the 2 that had none.", "In 14 random cases with no spin in the narrower cells, VASP's r²SCAN+rVV10 gave the saddles' heights over their two ends within 0.008 eV of this program's on average (1.0% of their mean size), and 0.04 eV at worst."], "search": "The learned potential PET-MAD relaxed 73 starts, and then 32 changes to the lowest. Another learned potential relaxed the lowest again. DFT relaxed 4 of the proposed structures.", "reaction": "CH3CH2I(g) → CH3CH2I*", "its_energy_eV": {"covered": {"rev-vdW-DF2": -1.26, "r²SCAN+rVV10": -1.45, "optB88-vdW": -1.26, "RPBE": -0.1, "range": "1.35 eV, 133% of their mean size (0.19 eV without RPBE)", "signs": "agree"}, "clean": {"rev-vdW-DF2": -1.43, "r²SCAN+rVV10": -1.64, "optB88-vdW": -1.4, "RPBE": -0.44}}, "rise_from_the_clean_face_eV": {"rev-vdW-DF2": 0.17, "r²SCAN+rVV10": 0.19, "optB88-vdW": 0.14, "RPBE": 0.34, "range": "0.20 eV, 95% of their mean size (0.05 eV without RPBE)", "signs": "agree"}, "in_rev-vdW-DF2": {"bonded": "I to 3 Ru", "bonded_on_the_clean_face": "I to 3 Ru", "bonds_to_the_slab_Å": {"I8–Ru(s)": [2.71, 2.72, 3.16]}, "own_bonds_Å": {"C1–H2": 1.1, "C1–H3": 1.1, "C1–H4": 1.11, "C1–C5": 1.5, "C5–H6": 1.1, "C5–H7": 1.1, "C5–I8": 2.33}, "bader_charge_e": 0.01, "bader_charges_e": {"C1": 0.02, "H2": -0.0, "H3": 0.01, "H4": 0.01, "C5": -0.14, "H6": 0.03, "H7": 0.02, "I8": 0.06}, "work_function_eV": {"the_layer_alone": 3.97, "with_it": 3.66}, "wavenumbers_cm-1": "37 51 72 78 105 119 202 249 328 684 869 915 1015 1093 1191 1346 1394 1420 1422 2858 2927 2935 2986 3036", "to_the_nearest_spectators_Å": ["I8–H(l) 3.13", "I8–H(l) 3.24", "I8–H(l) 3.72"], "structure_Å": "C1 0.00 0.00 3.64; H2 -0.47 -0.76 4.28; H3 0.95 0.30 4.12; H4 0.26 -0.47 2.67; C5 -0.88 1.19 3.43; H6 -0.47 1.95 2.74; H7 -1.30 1.65 4.34; I8 -2.79 0.55 2.25; Ru(s) -1.90 -0.49 -0.08; Ru(s) -3.29 1.87 -0.08; Ru(s) -4.65 -0.48 -0.09; H(l) -2.04 -2.48 2.52; H(l) -2.23 3.72 2.57; H(l) -6.50 0.68 2.50"}, "notes": ["Some of the clean face's values are from a cell of another width."], "run_times": ["a search for a fragment's layers with the learned potential PET-MAD (180 atoms): 3,117 s on 16 vCPUs (AMD EPYC).", "anneals by molecular dynamics, and relaxations with a learned potential, and not DFT (130 atoms): 112 s on one shared H100.", "relaxations with a learned potential, and not DFT, 2 runs (130 to 138 atoms): 1 to 3 s each on one shared H100.", "rev-vdW-DF2 relaxation of a slab in our DFT code, 8 runs (130 to 138 atoms): 353 to 699 s each on 16 vCPUs (AMD EPYC).", "rev-vdW-DF2 single point on a slab in our DFT code, with a search for lower electronic states, 3 runs (130 to 138 atoms): 96 to 1,383 s each on 16 vCPUs (AMD EPYC, Intel Xeon).", "a search for a fragment's poses with the learned potential PET-MAD (108 atoms): 499 s on 16 vCPUs (AMD EPYC).", "a search for a fragment's poses among spectators with the learned potential PET-MAD (138 atoms): 684 s on 16 vCPUs (Intel Xeon).", "r²SCAN+rVV10 single point on a slab in our DFT code, with a search for lower electronic states, 2 runs (130 to 138 atoms): 351 to 556 s each on 16 vCPUs (AMD EPYC, Intel Xeon).", "optB88-vdW single point on a slab in our DFT code, with a search for lower electronic states, 2 runs (130 to 138 atoms): 99 to 313 s each on 16 vCPUs (AMD EPYC, Intel Xeon).", "RPBE single point on a slab in our DFT code, with a search for lower electronic states, 2 runs (130 to 138 atoms): 92 to 141 s each on 16 vCPUs (AMD EPYC).", "rev-vdW-DF2 force constants of an adsorbate by finite differences in our DFT code, 2 runs (138 atoms): 887 to 1,341 s each on 16 vCPUs (AMD EPYC, Intel Xeon)."]}